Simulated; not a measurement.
{"formula": "Cs4Bi2CdCl12", "space_group": "R-3m", "property": "dielectric response", "method": {"name": "r²SCAN perturbation theory for the field, and r²SCAN+rVV10 finite displacements for the vibrations, at 0 K", "program": "dft", "known_error": "In our tests of r²SCAN on salts of Pb or Bi, without spin–orbit coupling, the static permittivity was typically 17% from the measured one and up to 68% (12 crystals), and no electronic permittivity under 10 was compared with a measurement."}, "notes": ["The indices and the reflectance, at normal incidence, hold well below the gap and above the vibrations, and the polarisability is by Clausius and Mossotti's relation. A single permittivity is a mean over directions, and the single index and the reflectance follow from the mean electronic permittivity. The principal indices are listed lowest first, and the birefringence is their spread.", "Tensors have x along a and y in the plane of a and b, and a Born tensor is that of the atom at its site's listed position, with a row for each direction of the field. An element's sites are numbered in the structure's order.", "The listed frequencies are harmonic, at Γ and transverse, with each degenerate set given once. Stability away from Γ wasn't calculated.", "The remaining notes are on the crystal's structure and ground state.", "Without spin–orbit coupling, the gap in r²SCAN+rVV10 of a compound of Pb, Bi or Po can be far wider than the real one, as it is in PbTe and Bi₂Te₃.", "With spin–orbit coupling a gap in r²SCAN+rVV10 is usually too narrow, so it needn't be nearer the real one than the gap without."], "caution": "Some of these results are doubtful; see the notes after them.", "structure": {"cell": {"a": 7.524, "c": 37.013}, "sites": [["Cs", "6c", 0, 0, 0.1258], ["Cs", "6c", 0, 0, 0.3765], ["Bi", "6c", 0, 0, 0.2454], ["Cd", "3a", 0, 0, 0], ["Cl", "18h", 0.1624, 0.8376, 0.9595], ["Cl", "18h", 0.166, 0.834, 0.2073]], "relaxed_in": "r²SCAN+rVV10", "starting_structure": "a calculated one from the Open Quantum Materials Database"}, "values": {"static_permittivity": 8.46, "electronic_permittivity": 3.23, "ionic_permittivity": 5.22, "refractive_index": 1.8, "principal_refractive_indices": [1.797, 1.797, 1.8], "birefringence": 0.003, "reflectance_below_the_gap": 0.081, "electronic_polarisability_Å3_per_formula_unit": 61.6, "static_permittivity_tensor": [[8.45, 0, 0], [0, 8.45, 0], [0, 0, 8.46]], "electronic_permittivity_tensor": [[3.23, 0, 0], [0, 3.23, 0], [0, 0, 3.24]], "born_charges_e": [{"site": "Cs1", "mean": 1.32, "tensor": [[1.26, 0, 0], [0, 1.26, 0], [0, 0, 1.44]]}, {"site": "Cs2", "mean": 1.3, "tensor": [[1.36, 0, 0], [0, 1.36, 0], [0, 0, 1.17]]}, {"site": "Bi", "mean": 3.9, "tensor": [[3.87, 0, 0], [0, 3.87, 0], [0, 0, 3.97]]}, {"site": "Cd", "mean": 2.96, "tensor": [[3.01, 0, 0], [0, 3.01, 0], [0, 0, 2.87]]}, {"site": "Cl1", "mean": -1.47, "tensor": [[-1.77, 0.52, 0.82], [0.52, -1.16, -0.47], [0.75, -0.43, -1.48]]}, {"site": "Cl2", "mean": -1.19, "tensor": [[-1.45, 0.43, 0.56], [0.43, -0.95, -0.32], [0.6, -0.35, -1.19]]}], "infrared_active_frequencies_cm-1": [40, 43, 50, 54, 60, 78, 90, 95, 105, 106, 117, 131, 223, 227, 262, 293], "permittivity_that_each_adds": [0.06, 0.01, 0.77, 0.64, 0.15, 0.01, 1.58, 0.63, 0.03, 0.05, 0.0, 0.01, 0.84, 0.42, 0.03, 0.0], "other_optical_frequencies_cm-1": [14, 23, 35, 41, 46, 46, 56, 59, 62, 69, 77, 78, 104, 113, 119, 126, 174, 249, 280, 297], "highest_polar_longitudinal_frequency_cm-1": 293}, "measured": ["Measured: highest zone-centre phonon 291 cm⁻¹ (powder, Raman)."], "ground_state": {"method": "r²SCAN+rVV10", "program": "dft", "energy_above_hull_meV_per_atom": 0, "magnetic_order": "none"}, "notes_on_the_results": {"notes": ["Of the 5.22 that the ions add to the mean permittivity, 1.58 comes from the vibration at 90 cm⁻¹ (kinetic energy 81% Cl and 13% Bi), 0.84 from that at 223 cm⁻¹ (86% Cl) and 0.77 from that at 50 cm⁻¹ (63% Cs and 22% Bi). The polar vibrations' mean frequency, weighted by what each adds and taken over inverse squares, is 77 cm⁻¹.", "The lowest optical vibration's kinetic energy is 97% Cl, and the highest one's 97% Cl.", "The lowest frequency is too near zero to tell whether the crystal would distort, since for such a vibration a real one under 20 cm⁻¹ can't be told from an imaginary one.", "The structure's symmetry forbids piezoelectricity."]}, "run_times": {"this_property": ["r²SCAN+rVV10 finite-difference Γ-point phonons with their ground state (19 atoms, 25 k-points): 96 s on 16 vCPUs (AMD EPYC).", "r²SCAN DFPT permittivity and Born charges with their ground state (19 atoms, 25 k-points, further k-points of its own for the field's response): 31 s on 16 vCPUs (AMD EPYC).", "Together these used 34 vCPU-minutes."]}}